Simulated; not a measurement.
{"formula": "BaCa2F6", "space_group": "C2/m", "property": "lattice thermal conductivity", "of": {"temperature_K": 600}, "method": {"name": "the phonons' Boltzmann equation with three-phonon, four-phonon and isotope scattering, and wave-like tunnelling between branches, on forces from r²SCAN", "program": "The DFT code, phono3py 4.13 and FourPhonon 1.3, with our own scripts for the force constants", "known_error": "In our tests near 300 K, some in PBEsol, crystals that were too anharmonic for this method or had imaginary modes came out at 0.3 to 4 times the measured value."}, "notes": ["The crystal is taken as perfectly ordered, and any mixing of its elements on one kind of site, as in a solid solution, would usually lower the conductivity, and greatly if their masses differ widely.", "An element's sites are numbered in the order in which the structure lists them.", "Wavevectors q are in the reciprocal axes of the conventional cell.", "The remaining notes are on the crystal's structure and ground state.", "The gap of a halide in r²SCAN is typically 25 to 35% too narrow, by our tests."], "caution": "Some of these results are doubtful; see the notes after them.", "structure": {"cell": {"a": 11.56, "b": 4.328, "c": 7.961, "beta": 119.57}, "sites": [["Ba", "2a", 0, 0, 0], ["Ca", "4i", 0.1757, 0, 0.6037], ["F", "4i", 0.0165, 0, 0.6836], ["F", "4i", 0.2668, 0, 0.3993], ["F", "4i", 0.3519, 0, 0.8931]], "relaxed_in": "r²SCAN", "starting_structure": "a calculated one from the Alexandria database"}, "values": {"conductivity_W_per_m_K": null}, "ground_state": {"method": "r²SCAN", "program": "dft", "energy_above_hull_meV_per_atom": 98, "magnetic_order": "none"}, "notes_on_the_results": {"notes": ["The conductivity isn't settled, since in displacements as large as thermal motion's at 600 K the cubic forces are 32.6% of the harmonic ones, and we trust force constants of the lattice at rest only up to 30%. The fitted force constants give no imaginary phonon.", "Its phonons' widths are on average 18.8% of their frequencies, counting none as over 100%, where we trust this perturbation theory only up to 8%. Without four-phonon scattering, whose calculated rates are unsure once they are so high, the mean width would be 9.7%. The solution itself came to 0.99 W/(m K), as a mean over directions. That and the figures below may be far off, and count as no values. In our tests, crystals that were too anharmonic mostly came out at 0.4 to 0.9 times their measured conductivities, but CuI at 4 times. The force constants were fitted to the forces in 158 randomly displaced supercells, with Born charges found by perturbation theory with r²SCAN.", "By direction, the solution came to 0.84 W/(m K) along a, 1.19 along b and 0.87 along c, and its principal values are 0.80, 0.99 and 1.19. The lowest lies 25° from a.", "The heat capacity is 2.09 MJ/(m³ K). In displacements as large as classical thermal motion's, the cubic forces are 33% of the harmonic ones. The strongest bonds set that figure, which says little of a loosely held atom. Over all the modes, most of which carry little heat, the phonons' widths are on average 18.8% of their frequencies, and would be 9.7% without four-phonon scattering. Four-phonon collisions make 39% of the scattering of those that carry the heat.", "Half of the heat is carried by phonons below 45 cm⁻¹, and nine tenths below 244, in a spectrum that reaches 472. Half is carried by free paths of over 2.9 nm, in modes that hold 1.1% of the heat capacity. Half is carried by phonons that are faster than 2.3 km/s, and half by those that live longer than 1.2 ps. These medians follow whichever modes still carry the heat, so more scattering can raise them.", "By frequency, in steps of 50 cm⁻¹ from zero, the shares of the heat are 53, 11, 10, 10, 6, 4 and 2%, with 4% above 350. By branch, counted from the lowest at each wavevector, the first 6 carry 26, 26, 8, 1, 2 and 2%, and the other 21 together 35%.", "These are the 8 modes with the largest shares of the heat on this mesh of 1,050 wavevectors, each with its number of equivalent wavevectors, its frequency, speed and lifetime, and their joint share: branch 2 at q = (0, 1/15, 0), ×2, 14 cm⁻¹, 2.6 km/s, 37 ps, 3.3%; branch 1 at q = (0, 0, 1/7), ×2, 17 cm⁻¹, 2.6 km/s, 28 ps, 3.2%; branch 1 at q = (1/5, 0, 0), ×2, 13 cm⁻¹, 2.5 km/s, 27 ps, 2.9%; branch 2 at q = (1/5, 1/15, 0), ×4, 24 cm⁻¹, 2.9 km/s, 7.5 ps, 1.7%; branch 1 at q = (1/5, 0, −1/7), ×2, 7 cm⁻¹, 1.8 km/s, 29 ps, 1.7%; branch 1 at q = (0, 1/15, 1/7), ×4, 20 cm⁻¹, 2.6 km/s, 8.3 ps, 1.5%; branch 2 at q = (1/5, 0, −1/7), ×2, 16 cm⁻¹, 2.8 km/s, 11 ps, 1.4%; branch 2 at q = (1/5, 1/15, −1/7), ×4, 26 cm⁻¹, 3.5 km/s, 4.0 ps, 1.4%. The modes nearest Γ also stand for the longer waves that the mesh misses, so their shares, and those of the lowest frequencies, depend on the mesh. The four-phonon rates are sampled at random, so the lifetime and share of a mode that is scattered mostly that way can be far off.", "It would be 46% higher without four-phonon scattering, the same with one isotope of each element, and the same by relaxation times. Tunnelling between modes gives 47% of it, or 0.47 W/(m K), which is left out of the shares of the heat above. Our own correction for the longest sound waves, which phono3py's mesh samples poorly, gives 6% of the conductivity. In grains of 100 nm, whose walls scatter every phonon, it is 0.93 W/(m K), or 94% as much. That includes 0.47 W/(m K) of tunnelling, which was calculated again with the walls' scattering added to the modes' widths. Of the heat in those grains, tunnelling aside, half is carried below 56 cm⁻¹ and nine tenths below 255, and the lowest three branches carry 55%. With tunnelling, the conductivity within such a grain is 0.80 W/(m K) along a, 1.12 along b and 0.81 along c. Tunnelling isn't calculated again for the mean values without four-phonon scattering and with one isotope of each element, but is held at 0.47 W/(m K).", "By the fitted force constants, the lowest optical mode at Γ is 59 cm⁻¹, with 59% of its kinetic energy on F (30% on F2 and 23% on F3) and 31% on Ba; and the lowest mode of the waves that double the cell, at q = (1, 0, 1/2), is 16 cm⁻¹, moving the atoms mostly along b, with 47% of its kinetic energy on Ba, 29% on F (12% on F3 and 11% on F2) and 23% on Ca. Under 40 cm⁻¹ the fit can be off by tens of cm⁻¹, and can hide a weak instability. A mode can be low because its atoms are heavy, so these shares needn't show which atom is held most loosely.", "At 600 K its phonons are strongly damped. Heat then also shifts their frequencies, which is left out, and can change the value by a third or more.", "A separate calculation of its harmonic spectrum, by frozen waves, found no imaginary mode at its own wavevectors."]}, "run_times": {"this_property": ["Drawing of randomly displaced supercells: 2 s on 4 vCPUs (AMD EPYC).", "r²SCAN single point, 148 runs: from 8 s (27 atoms, 6 k-points) to 46 s (45 atoms, 6 k-points) on 4 vCPUs, summing to 46 min.", "r²SCAN single point, 14 runs (45 atoms, 2×2×2 k-mesh): 5 to 13 s each on 16 vCPUs, summing to 2.0 min.", "r²SCAN DFPT permittivity and Born charges with their ground state (9 atoms, 60 k-points, further k-points of its own for the field's response): 8 s on 16 vCPUs (AMD EPYC).", "phono3py and FourPhonon, phonon Boltzmann transport with three-phonon scattering and randomly sampled four-phonon processes, after a fit of force constants to given forces (9 atoms, 1,050 three-phonon q-points): 5.6 min on 16 vCPUs (Intel Xeon).", "Together these used 5.2 vCPU-hours."]}}